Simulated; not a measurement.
{"formula": "Ca3Pt2Si4", "space_group": "C2/m", "property": "orbital make-up of the electronic states", "method": {"name": "r²SCAN, with Löwdin's projections of the states", "program": "our DFT code", "known_error": "In our tests on 61 crystals, our DFT code and VASP agreed within 0.05 eV on a centre and 1 point on a share nine times in ten, but another choice of orbitals often changes a share by 10 to 60% of itself, and typically moves a centre by 0.1 eV, or by 0.3 for an early metal's d and 0.7 for a metal's p."}, "notes": ["Our DFT code projects the states on free atoms' orbitals, made orthogonal by Löwdin's method, and our own script averages over energy, so counts and shares are approximate.", "A shell's centre is the mean energy of the middle 80% of its filled states, over all its element's atoms, and its marks are the means around their 10% and 90% points. Its count includes its share of the bonds, so a formally empty shell has one too.", "Energies are from the Fermi level, and states are counted down to −12 eV, or −17 for Si 3p. A shell may have gaps between its marks, so its centre is a mean and needn't be a level. Weight in a distant band can pull a mark far out, and the centre too.", "Densities of states are of both spins, and are converged to about 5%, except beside narrow peaks and in dips. Those at the Fermi level are averaged over about 0.1 eV, so beside a steep edge they take in its tail.", "The rest of the states lies in shells that aren't named, such as most elements' outer s, or in no orbital, as between the atoms. Most metals' empty p shells aren't projected on, so their neighbours' counts and shares take in part of that weight.", "The empty d shell of Ca is projected on for the shares, and not for the counts.", "The d shell of Ca is wide enough to take in part of the neighbours' states, so its weight at the Fermi level can be too high.", "These states are calculated without spin–orbit coupling, which would split Pt 5d."], "structure": {"cell": {"a": 10.955, "b": 4.059, "c": 8.647, "beta": 108.67}, "sites": [["Ca", "2a", 0, 0, 0], ["Ca", "4i", 0.3915, 0, 0.3138], ["Pt", "4i", 0.3292, 0, 0.6932], ["Si", "4i", 0.1416, 0, 0.4322], ["Si", "4i", 0.2786, 0, 0.9397]], "relaxed_in": "r²SCAN", "starting_structure": "a calculated one from the Alexandria database"}, "values": {"filled_shells": {"Pt 5d": {"electrons_per_atom": 9.1, "centre_eV": -4.37, "lower_mark_eV": -6.2, "upper_mark_eV": -2.4}, "Si 3p": {"electrons_per_atom": 3.3, "centre_eV": -3.39, "lower_mark_eV": -6.8, "upper_mark_eV": -0.7}}, "states_at_the_fermi_level_per_eV_per_atom": 0.38, "mean_states_per_eV_per_atom_in_ranges_from_the_fermi_level": {"−1.5 to 0 eV": 0.38, "−0.3 to 0 eV": 0.37, "0 to 0.3 eV": 0.43, "0 to 1.5 eV": 0.41}, "shares_at_the_fermi_level_percent": {"Si 3p": 42, "Ca 3d": 29, "Pt 5d": 12, "the rest": 16}, "states_at_the_fermi_level_per_eV_per_atom_of_its_element": {"Ca 3d": 0.34, "Pt 5d": 0.21, "Si 3p": 0.37}}, "ground_state": {"method": "r²SCAN", "program": "our DFT code", "energy_above_hull_meV_per_atom": 85, "magnetic_order": "none"}, "notes_on_the_results": {"notes": ["Within 1.5 eV of the Fermi level the density of states, per eV and atom and averaged over about 0.1 eV, is highest (0.52) at −1.45 eV. Within 1.5 eV of the Fermi level it is lowest (0.29) at +0.70 eV.", "The remaining notes are on the crystal's structure and ground state.", "Another structure of this formula, one from Alexandria in space group C2/m too but with its atoms arranged differently, lies 74 meV per atom below the crystal."]}, "run_times": {"this_property": ["Our DFT code, r²SCAN single point with density of states, 2 runs (9 atoms, 405 k-points, 2,312-point k-mesh for the density of states): 46 to 75 s each on 16 vCPUs (Intel Xeon).", "Of these, the runs added for the analysis of the shells (methods run: r²SCAN) used 12 vCPU-minutes.", "Of these, the runs added for the analysis of the Fermi level (methods run: r²SCAN) used 20 vCPU-minutes.", "A calculation may also rest on runs that weren't added for it."]}}